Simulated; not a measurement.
{"formula": "SnS2", "space_group": "P6_3mc", "property": "point defect", "of": {"defect": "Ga on Sn's site"}, "method": {"name": "r²SCAN+rVV10 supercell at one k-point, searched from several starting structures in PBEsol, corrected for its size, and set against HSE06's band edges", "program": "VASP 6.6.1, with our DFT code for the band edges and the permittivity, and pydefect 0.10.1 for the correction", "known_error": "Twenty-four acceptors' levels were 0.26 eV from measured ones on average, and mostly too deep, and localised holes were up to 0.8 eV too deep; formation energies were 0.5 eV off for Schottky and Frenkel pairs, nearly all in halides, and a like calculation of neutral oxygen vacancies was 0.8 eV off."}, "notes": ["Charges from +1 to −1 were calculated, in a supercell of 54 atoms whose images lie 11.0 Å apart. There, at one mean-value k-point, away from Γ, VASP relaxed eight defect structures with PBEsol, and then, with r²SCAN+rVV10, the best at each charge that the defect held. A relaxation stops, often at its first step in the second functional, once it is predicted to gain under 4 meV more in the first or 8 meV in the second, and that gain is counted. One that runs out of steps may have up to 50 meV left. The size correction (after Kumagai and Oba) uses a static permittivity of 5.5 to 16.8 by axis.", "The remaining notes are on the crystal's structure and ground state.", "The gap in r²SCAN+rVV10 is typically 20 to 30% too narrow, by our tests."], "caution": "Some of these results are doubtful; see the notes after them.", "values": {"host_band_gap_eV": 2.15, "stable_charges": [1, 0, -1], "transition_levels": [{"charges": "+1/0", "above_valence_band_eV": null, "below_conduction_band_eV": null}, {"charges": "0/-1", "above_valence_band_eV": 0.76, "below_conduction_band_eV": 1.4, "kind": "hole localised at the defect"}], "formation_energy_with_fermi_level_at_valence_band_top_eV": {"+1": 1.08, "0": 1.47, "-1": 2.23}, "formation_energy_with_fermi_level_in_mid_gap_eV": 1.15, "growth_for_these_energies": {"favours_the_defect": "most", "chemical_potentials_from_elements_at_0_K_eV": {"Ga": -2.04, "Sn": -1.56}, "in_equilibrium_with": ["elemental S", "solid Ga₂S₃ from the Materials Project"]}, "unpaired_electrons": {"+1": 0, "0": 1, "-1": 0}, "capture_of_a_carrier": {"charge_before": 0, "captures": "electron", "zero_phonon_line_eV": 1.4, "relaxation_energy_eV": 0.56, "mean_phonon_energy_meV": 25, "huang_rhys_factor": 22.2, "classical_barrier_to_nonradiative_capture_eV": 0.31, "emission_peak_if_radiative_eV": 0.84, "emission_width_at_300_K_eV": 0.42}}, "structure": {"cell": {"a": 3.661, "c": 11.943}, "sites": [["Sn", "2b", "1/3", "2/3", 0], ["S", "2a", 0, 0, 0.1227], ["S", "2b", "1/3", "2/3", 0.3774]], "relaxed_in": "r²SCAN+rVV10", "starting_structure": "a calculated one from the Materials Project"}, "ground_state": {"method": "r²SCAN+rVV10", "program": "our DFT code", "energy_above_hull_meV_per_atom": 0, "magnetic_order": "none"}, "notes_on_the_results": {"notes": ["Aligned by the mean electrostatic potential, HSE06's valence-band top lies 0.39 eV below r²SCAN+rVV10's, and its conduction-band bottom 0.19 eV above r²SCAN+rVV10's, whose gap is 1.57 eV with the supercell's settings. These values leave out spin–orbit coupling, which hardly changes the ground state's gap. Unless it is said below, a deep level stays put while those edges move, so its depth changes by that edge's shift.", "The level (+1/0) isn't settled, since if the localised hole comes out too deep, it comes out too near the valence band. The crossing (+1/−1) doesn't depend on that, and lies 0.57 eV above the valence-band top. At the level (0/−1) the hole is localised on a pair of S that were 3.51 Å apart. Its energy is taken from the orbital that it empties, in the distorted cell with that orbital filled, since r²SCAN would spread it out, and moves with the valence-band top from r²SCAN to HSE06.", "At a charge of −1, it has 6 S at 2.48 to 2.52 Å, where Sn had 6 S at 2.57 Å. At a charge of +1, it has 6 S at 2.30 to 2.53 Å, where Sn had 6 S at 2.57 Å, and lies 0.5 Å off the site, and 2 S atoms have moved 0.7 Å towards the defect's site. At a charge of 0 the defect has the localised hole. It is shared by two S, which close from 3.51 to 3.30 Å and hold 51% and 26% of its orbital.", "At a charge of 0 the defect can capture an electron from the conduction-band bottom, which frees 1.40 eV. The atoms then move, by 3.3 amu^½ Å in mass-weighted distance, and give 0.56 eV to phonons, so the emission peaks at 0.84 eV. Of that relaxation, 0.15 eV is the correction for the cell's size, mostly for the ions' polarisation beyond it. The motion and its forces are only those within the cell. By the forces that set off that motion, the phonons' mean energy is 25 meV, and so the Huang–Rhys factor is 22. That makes the band 0.28 eV wide at half its height in the cold, and 0.42 eV at 300 K. The two states' parabolas cross 0.31 eV up, which is the classical barrier to capture without light. Any error in HSE06's gap passes into these energies. Stiff modes rule the phonons' mean energy, so the Huang–Rhys factor is a lower bound. In our tests in GaN, this method's emission peaks were 0.15 to 0.9 eV too low.", "These numbers aren't settled, and are only for information. Counted from the valence-band top, the runs put the level (+1/0) at 0.39 eV.", "The charge 0 is stable by only 0.18 eV, which is within this method's error, so it may not be stable at all. This Ga has no valence electron left to give once the defect's charge is −1, so at +1 the further holes are on the host's atoms, some of which may have formed a new bond. Only the nearest neighbours are listed, so longer bonds may be left out."]}, "run_times": {"this_property": ["Our DFT code, r²SCAN single point, 2 runs (6 atoms): 9 s (98 k-points) and 13 s (400 k-points) on 4 vCPUs (Intel Xeon).", "Our DFT code, r²SCAN single point with band energies, 4 runs (6 atoms): from 7 s (192 k-points, bands at 4 k-points) to 19 s (98 k-points, bands at 64 k-points) on 4 vCPUs, summing to 45 s.", "Our DFT code, HSE06 single point with band energies (6 atoms, 98 k-points, bands at 4 k-points): 38 s on 16 vCPUs (AMD EPYC).", "Our DFT code, r²SCAN DFPT Γ-point phonons, permittivity and Born charges with their ground state (6 atoms, 192 k-points, further k-points of its own for the field's response): 18 s on 16 vCPUs (AMD EPYC).", "pydefect, finite-size charge corrections, 15 runs: 2 to 5 s each on 4 vCPUs (AMD EPYC), summing to 44 s.", "Its runs, timed or not, include those on the perfect crystal, and any on an element, but not those behind its hull of competing phases."]}}